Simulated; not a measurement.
{"formula": "Ca4ZnFe3Si8O24", "space_group": "P2", "property": "electric field gradients and quadrupole couplings", "method": {"name": "r²SCAN+U (U = 2.5 eV on Fe)", "program": "dft", "known_error": "In our tests on 74 crystals, none a known magnet or with a U, 83 quadrupole couplings lay typically 10% from the measured ones, but small ones can be far off, and in four salts with nearly degenerate d orbitals Fe's Mössbauer splittings were mostly 1.6 to 3 times too large."}, "notes": ["The gradients are for atoms at rest. Vzz is the tensor's principal value of largest size. A coupling is the size of eQVzz/h, for the isotope's tabulated quadrupole moment Q (Stone, IAEA, INDC(NDS)-0833, 2021). A site's number counts its element's sites in the structure's order.", "The gradients are those of the magnetic state, whose order, uneven filling of the orbitals or slight distortion can give a site a gradient or an asymmetry that the structure's symmetry forbids. Where it makes a site's atoms differ, the largest is given. An NQR line leaves out the hyperfine field of that order, which would split it.", "The remaining notes are on the crystal's structure and ground state.", "In our tests on oxides, the gap in r²SCAN with a U missed measured ones by 0.5 eV on average, and was about as often too wide as too narrow.", "r²SCAN+U can choose the wrong magnetic order, or give one to a crystal that really has none."], "caution": "Some of these results are doubtful; see the notes after them.", "structure": {"cell": {"a": 5.258, "b": 9.012, "c": 9.837, "beta": 104.99}, "sites": [["Ca", "1a", 0, 0, 0], ["Ca", "1b", 0, 0.4975, 0.5], ["Ca", "1c", 0.5, 0.5982, 0], ["Ca", "1d", 0.5, 0.0982, 0.5], ["Zn", "1a", 0, 0.3917, 0], ["Fe", "1b", 0, 0.8892, 0.5], ["Fe", "1c", 0.5, 0.2059, 0], ["Fe", "1d", 0.5, 0.7064, 0.5], ["Si", "2e", 0.0144, 0.7035, 0.2115], ["Si", "2e", 0.0182, 0.2064, 0.7127], ["Si", "2e", 0.4802, 0.3909, 0.2869], ["Si", "2e", 0.4855, 0.8892, 0.7884], ["O", "2e", 0.0729, 0.0522, 0.363], ["O", "2e", 0.0766, 0.5487, 0.8631], ["O", "2e", 0.0952, 0.706, 0.3802], ["O", "2e", 0.0971, 0.2095, 0.8813], ["O", "2e", 0.2425, 0.3185, 0.3505], ["O", "2e", 0.2472, 0.8153, 0.8505], ["O", "2e", 0.253, 0.7774, 0.1495], ["O", "2e", 0.2591, 0.2785, 0.6513], ["O", "2e", 0.3955, 0.3891, 0.1177], ["O", "2e", 0.4048, 0.889, 0.6197], ["O", "2e", 0.4253, 0.0434, 0.1359], ["O", "2e", 0.4268, 0.5447, 0.6375]], "relaxed_in": "r²SCAN+U (U = 2.5 eV on Fe)", "starting_structure": "a calculated one from the Materials Project"}, "values": {"sites": {"Ca1": {"Vzz_1e21_V_per_m2": 4.15, "asymmetry": 0.9, "isotope": "43Ca", "quadrupole_coupling_size_MHz": 4.1, "highest_NQR_line_MHz": 0.802}, "Ca2": {"Vzz_1e21_V_per_m2": 3.7, "asymmetry": 0.83, "isotope": "43Ca", "quadrupole_coupling_size_MHz": 3.65, "highest_NQR_line_MHz": 0.725}, "Ca3": {"Vzz_1e21_V_per_m2": 4.03, "asymmetry": 0.86, "isotope": "43Ca", "quadrupole_coupling_size_MHz": 3.98, "highest_NQR_line_MHz": 0.785}, "Ca4": {"Vzz_1e21_V_per_m2": 3.83, "asymmetry": 0.84, "isotope": "43Ca", "quadrupole_coupling_size_MHz": 3.78, "highest_NQR_line_MHz": 0.748}, "Zn": {"Vzz_1e21_V_per_m2": 1.27, "asymmetry": 0.03, "Vzz_axis": "at 56° to its shortest bond (to O)", "isotope": "67Zn", "quadrupole_coupling_size_MHz": 3.74, "highest_NQR_line_MHz": 1.12}, "Fe1": {"Vzz_1e21_V_per_m2": 19.4, "asymmetry": 0.21}, "Fe2": {"Vzz_1e21_V_per_m2": 19.9, "asymmetry": 0.15}, "Fe3": {"Vzz_1e21_V_per_m2": 19.4, "asymmetry": 0.21}, "Si1": {"Vzz_1e21_V_per_m2": -4.53, "asymmetry": 0.5}, "Si2": {"Vzz_1e21_V_per_m2": -4.65, "asymmetry": 0.46}, "Si3": {"Vzz_1e21_V_per_m2": -4.49, "asymmetry": 0.48}, "Si4": {"Vzz_1e21_V_per_m2": -4.5, "asymmetry": 0.51}, "O1": {"Vzz_1e21_V_per_m2": 5.52, "asymmetry": 0.04, "isotope": "17O", "quadrupole_coupling_size_MHz": 3.42, "highest_NQR_line_MHz": 1.02}, "O2": {"Vzz_1e21_V_per_m2": 5.95, "asymmetry": 0.08, "isotope": "17O", "quadrupole_coupling_size_MHz": 3.69, "highest_NQR_line_MHz": 1.1}, "O3": {"Vzz_1e21_V_per_m2": 4.81, "asymmetry": 0.42, "isotope": "17O", "quadrupole_coupling_size_MHz": 2.98, "highest_NQR_line_MHz": 0.865}, "O4": {"Vzz_1e21_V_per_m2": 4.71, "asymmetry": 0.51, "isotope": "17O", "quadrupole_coupling_size_MHz": 2.92, "highest_NQR_line_MHz": 0.836}, "O5": {"Vzz_1e21_V_per_m2": 7.8, "asymmetry": 0.25, "isotope": "17O", "quadrupole_coupling_size_MHz": 4.83, "highest_NQR_line_MHz": 1.43}, "O6": {"Vzz_1e21_V_per_m2": 7.87, "asymmetry": 0.21, "isotope": "17O", "quadrupole_coupling_size_MHz": 4.87, "highest_NQR_line_MHz": 1.45}, "O7": {"Vzz_1e21_V_per_m2": 7.9, "asymmetry": 0.22, "isotope": "17O", "quadrupole_coupling_size_MHz": 4.89, "highest_NQR_line_MHz": 1.45}, "O8": {"Vzz_1e21_V_per_m2": 7.87, "asymmetry": 0.24, "isotope": "17O", "quadrupole_coupling_size_MHz": 4.87, "highest_NQR_line_MHz": 1.45}, "O9": {"Vzz_1e21_V_per_m2": 5.12, "asymmetry": 0.36, "isotope": "17O", "quadrupole_coupling_size_MHz": 3.17, "highest_NQR_line_MHz": 0.928}, "O10": {"Vzz_1e21_V_per_m2": 4.77, "asymmetry": 0.4, "isotope": "17O", "quadrupole_coupling_size_MHz": 2.95, "highest_NQR_line_MHz": 0.859}, "O11": {"Vzz_1e21_V_per_m2": 5.49, "asymmetry": 0.06, "isotope": "17O", "quadrupole_coupling_size_MHz": 3.4, "highest_NQR_line_MHz": 1.02}, "O12": {"Vzz_1e21_V_per_m2": 5.51, "asymmetry": 0.05, "isotope": "17O", "quadrupole_coupling_size_MHz": 3.41, "highest_NQR_line_MHz": 1.02}}}, "ground_state": {"method": "r²SCAN+U", "program": "dft", "energy_above_hull_meV_per_atom": 3, "magnetic_order": "ferrimagnetic", "kind_of_order_is_decided_in_this_method": false}, "notes_on_the_results": {"notes": ["Where the asymmetry is near 1, Vzz's sign and axis say little.", "The remaining notes are on the crystal's structure and ground state.", "The magnetic order is undecided, since the lowest states are too close to rank with confidence.", "The electrons with a U may settle in several states, and this is the lowest that a search found in this cell."]}, "run_times": {"this_property": ["r²SCAN+U single point with electric field gradients (40 atoms, 84 k-points, spin-polarised): 2.4 min on 16 vCPUs (AMD EPYC)."]}}